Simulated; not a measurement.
{"step": "H2O* → OH* + H*", "covered_by": "hfac*, 3 in the cell, or 1.9 a nm²", "abbreviations": {"hfac": "hexafluoroacetylacetonate, C5HO2F6"}, "face": "Ir(111)", "about": "Part of a network of reactions for the thermal atomic layer deposition of Ir on itself. The slab was cut from the crystal at rev-vdW-DF2's lattice (a = 3.859 Å), and is 11.1 Å thick, with its lowest 67% of atoms held. In rev-vdW-DF2's tests of this slab with Cl, CO and an adatom, a finer k-mesh than the energies' moved an energy of adsorption by up to 0.02 eV (1.0%), a wider cell (where the site was the same) by 0.05 eV (2.3%), and more held layers by 0.06 eV (2.9%), where the percentages are of those energies' mean size.", "method": "Plane-wave PAW DFT in our DFT code. rev-vdW-DF2 made the structures and vibrations, from starts that learned potentials proposed, and r²SCAN+rVV10, optB88-vdW and RPBE are single points on those structures. optB88-vdW is close kin to rev-vdW-DF2, so their agreement shows little. RPBE has no dispersion, so it binds large fragments too weakly, to the slab and to each other. A star marks what is adsorbed. Energies are electronic, with no zero-point energy unless they say so. PET-MAD ran with D3 dispersion. The slab is Ir150, with its lowest 100 atoms held, in a cell of 1.61 nm² by 30 Å, with a dipole correction. Its k-mesh is 2×2 shifted for structures and 3×3 shifted for energies, which are extrapolated from a Gaussian smearing of 0.2 eV. Each energy had a search for lower electronic states. rev-vdW-DF2's also tested for a magnet, and the other methods have spin only where it found one. In a bond or a structure the slab's atoms are marked (s) and the layer's (l), and z is from the slab's highest atom under the layer alone. Atoms count as bonded within 1.22 times the sum of their covalent radii plus 0.1 Å, and hollows of different stacking aren't told apart. Wavenumbers are with the slab held still, so by the reduced mass the stretch of a bond to one of its atoms is too low, by up to about half where that atom is much the lighter. The layer is held still too, so the stretch of a heavy atom's bond to one of its light atoms can be several times too low. The layer's copies are spectators, and whatever the equation names is added to them. Every structure has that same count, which stay whole on the slab but are arranged anew, and its energy is taken against the layer alone, as its own search arranged it, which needn't be the lowest way. What is added can squeeze the spectators into the rest of a small cell, which can cost more than on a wide face at this coverage. Only a metal atom that is added, bare or in a complex, may bond to spectators, and not if one of its ligands is their like. Any other bond to one counts as another species, and so as another step. Whether such a layer would form, or last at a process's temperature, isn't tested here. Each reactant and product is at its lowest found, in a cell of its own with the whole layer.", "the_layer_alone_in_rev-vdW-DF2": {"copies_by_their_bonds": {"C to 1 Ir (×2); O to 1 Ir (×2)": 3}}, "search": "The learned potential PET-MAD began 18 scans and 40 guesses with the bonds half made, tried tops in 80 further arrangements of the spectators, and refined the lowest. DFT tried 3 of its lowest paths, and a lower one may exist. Moves between sites, of the spectators too, are taken to be faster than the step.", "known_errors": ["Against 15 barriers of small molecules on Ru, Rh, Ir and NiAl, derived from measurements (three are those of functionals that match molecular beams, one of them RPBE), the mean absolute error was 0.41 eV (46% of the mean size) in rev-vdW-DF2, 0.50 (55%) in r²SCAN+rVV10, 0.35 (39%) in optB88-vdW and 0.16 (18%) in RPBE. On average rev-vdW-DF2 put the 7 from the gas 0.56 eV (77%) too low, the 5 splittings on the surface 0.29 eV (31%) too low and the 3 recombinations 0.28 eV (22%) too high. In rev-vdW-DF2, 29 differences between them of over 0.2 eV (0.87 on average) were 58% off, and 86% had the right sign. So rev-vdW-DF2 missed our pass mark (0.2 eV and 25%, with differences under 50% off and 85% right in sign). RPBE met it. Trends between faces are barely tested. No measured case had a halogen, a precursor or a large ligand, or was on Mo or a silicide.", "That check is of clean faces. Among spectators only two values were checked, water's binding among O on Ru and CO's barrier to burning among O on Rh (with 0.44 of a layer, against the measured 0.5), and the mean absolute error was 0.18 eV (20% of the mean size) in rev-vdW-DF2, 0.33 (37%) in r²SCAN+rVV10, 0.18 (21%) in optB88-vdW and 0.27 (30%) in RPBE. These are too few for a pass.", "A lower arrangement may exist. A fragment that is no step's reactant has seldom had such a start.", "Of 161 random states and tops on covered faces, a search twice as long from another seed found one lower by over 0.1 eV for 29 (18%), by 1.12 eV at most, and only a higher one for 25. It found one for 1 of the 2 that had none.", "In 14 random cases with no spin in the narrower cells, VASP's r²SCAN+rVV10 gave the saddles' heights over their two ends within 0.008 eV of this program's on average (1.0% of their mean size), and 0.04 eV at worst."], "outcome": "The top is a saddle that was converged on DFT's forces, with a negative curvature along its mode. DFT relaxations from its two sides gave the structures before and after it. Those could stop at 0.05 eV/Å, so either may be a shelf and no true minimum.", "top_above_the_reactants_eV": {"covered": {"rev-vdW-DF2": 1.04, "r²SCAN+rVV10": 1.16, "optB88-vdW": 1.09, "RPBE": 1.03, "range": "0.13 eV, 12% of their mean size (0.12 eV without RPBE)"}, "clean": {"rev-vdW-DF2": 0.79, "r²SCAN+rVV10": 0.86, "optB88-vdW": 0.81, "RPBE": 0.87}}, "top_above_the_free_molecule_eV": {"covered": {"rev-vdW-DF2": 0.18, "r²SCAN+rVV10": -0.03, "optB88-vdW": 0.23, "RPBE": 1.14, "range": "1.17 eV, 296% of their mean size (0.26 eV without RPBE)", "signs": "too near zero to tell"}, "clean": {"rev-vdW-DF2": 0.26, "r²SCAN+rVV10": 0.16, "optB88-vdW": 0.28, "RPBE": 0.79}}, "top_above_the_products_eV": {"covered": {"rev-vdW-DF2": 0.52, "r²SCAN+rVV10": 0.59, "optB88-vdW": 0.55, "RPBE": 0.53, "range": "0.07 eV, 13% of their mean size (0.07 eV without RPBE)"}, "clean": {"rev-vdW-DF2": 0.56, "r²SCAN+rVV10": 0.68, "optB88-vdW": 0.57, "RPBE": 0.49}}, "reaction_energy_eV": {"covered": {"rev-vdW-DF2": 0.52, "r²SCAN+rVV10": 0.57, "optB88-vdW": 0.53, "RPBE": 0.5, "range": "0.07 eV, 13% of their mean size (0.05 eV without RPBE)", "signs": "agree"}, "clean": {"rev-vdW-DF2": 0.23, "r²SCAN+rVV10": 0.18, "optB88-vdW": 0.23, "RPBE": 0.38}}, "rise_of_the_top_from_the_clean_face_eV": {"rev-vdW-DF2": -0.08, "r²SCAN+rVV10": -0.19, "optB88-vdW": -0.05, "RPBE": 0.36, "range": "0.55 eV, 324% of their mean size (0.14 eV without RPBE)", "signs": "differ, but only by RPBE's"}, "rates": {"about": "By transition-state theory, at kT/h over the highest in free energy of the top and the two sides, with no tunnelling, diffusion or count of equivalent paths. Where two fragments meet, a constant is per site, and is to be multiplied by both coverages. The adsorbate's atoms vibrate harmonically on a rigid slab, with imaginary modes and those under 50 cm⁻¹ raised to that, which understates the entropy of what is loosely bound. They leave out the layer's own vibrations and the entropy of its arrangements.", "°C": [200, 300, 400], "forward": {"rev-vdW-DF2_zero_point_change_to_the_top_eV": -0.19, "rev-vdW-DF2_prefactor_over_the_top_at_300_°C_per_s": "5.1e+12", "log10_rate_constant_per_s": {"rev-vdW-DF2": [3.6, 5.2, 6.4], "r²SCAN+rVV10": [2.3, 4.2, 5.5], "optB88-vdW": [3.1, 4.8, 6.1], "RPBE": [3.7, 5.3, 6.5], "range": [1.4, 1.1, 1.0], "range_without_RPBE": [1.3, 1.0, 0.9]}}, "backward": {"rev-vdW-DF2_zero_point_change_to_the_top_eV": -0.05, "rev-vdW-DF2_prefactor_over_the_top_at_300_°C_per_s": "3.7e+12", "log10_rate_constant_per_s": {"rev-vdW-DF2": [7.6, 8.5, 9.1], "r²SCAN+rVV10": [6.9, 7.9, 8.6], "optB88-vdW": [7.2, 8.2, 8.8], "RPBE": [7.5, 8.4, 9.0], "range": [0.7, 0.6, 0.5], "range_without_RPBE": [0.7, 0.6, 0.5]}}, "from_the_gas": {"about": "Of an ideal gas that is trapped at every collision, and then either leaves or takes this step, on 15 sites a nm². It assumes a free way to where the path begins, which may be a ready hole in the layer, so the real chance may be orders of magnitude lower.", "collisions_per_site_and_s_at_10_Pa": [19000.0, 17000.0, 16000.0], "log10_chance_per_collision_if_the_way_in_is_free": {"rev-vdW-DF2": [-4.5, -4.3, -4.1], "r²SCAN+rVV10": [-2.3, -2.5, -2.5], "optB88-vdW": [-5.0, -4.7, -4.5], "RPBE": [-14.8, -12.8, -11.3], "range": [12.5, 10.3, 8.8], "range_without_RPBE": [2.7, 2.2, 2.0]}}}, "in_rev-vdW-DF2": {"apart": {"H2O*": "O to 1 Ir", "H*": "H to 1 Ir", "OH*": "O to 1 Ir"}, "along_the_path": {"before": {"eV_against_the_top_on_the_structures_mesh": -0.98, "parting_O1–H2_Å": 0.98, "bonded": "O to 1 Ir"}, "top": {"eV_against_the_top_on_the_structures_mesh": 0.0, "parting_O1–H2_Å": 1.46, "bonded": "O to 1 Ir; H to 1 Ir"}, "after": {"eV_against_the_top_on_the_structures_mesh": -0.49, "parting_O1–H2_Å": 2.82, "bonded": "O to 1 Ir; H to 1 Ir"}}, "at_the_top": {"bonds_to_the_slab_Å": {"O1–Ir(s)": [2.08], "H2–Ir(s)": [1.76]}, "own_bonds_Å": {"O1–H3": 0.98}, "bader_charge_e": -0.15, "bader_charges_e": {"O1": -0.96, "H2": 0.23, "H3": 0.58}, "work_function_eV": {"the_layer_alone": 6.14, "with_it": 6.14}, "wavenumbers_cm-1": "1019i 232 271 443 496 912 935 1123 3495", "to_the_nearest_spectators_Å": ["H3–O(l) 2.07", "O1–H(l) 2.18", "O1–H(l) 2.64"], "structure_Å": "O1 0.00 0.00 1.97; H2 -0.63 -1.19 1.42; H3 -0.78 0.51 2.28; Ir(s) 0.29 0.35 -0.06; Ir(s) -1.09 -2.03 -0.06; O(l) -2.81 0.44 1.91; H(l) 1.55 -1.40 2.58; H(l) 1.17 2.28 2.59"}}, "notes": ["Some of the clean face's values are from a cell of another width.", "In RPBE the reactant lies above the free molecule at this structure, so barriers and rates from that state mean little there."], "doubts": ["The barrier to getting through the layer from the gas has no estimate here, and may be what limits this step."], "run_times": ["a search for a fragment's layers with the learned potential PET-MAD (234 atoms): 5,997 s on 16 vCPUs (AMD EPYC).", "anneals by molecular dynamics, and relaxations with a learned potential, and not DFT (192 atoms): 169 s on one shared H100.", "relaxations with a learned potential, and not DFT (192 atoms): 3 s on one shared H100.", "rev-vdW-DF2 relaxation of a slab in our DFT code, 5 runs (192 atoms): 428 to 725 s each on 16 vCPUs (AMD EPYC).", "a run of our DFT code that needed more memory, 3 runs (192 to 195 atoms): 409 to 481 s each on 16 vCPUs (AMD EPYC).", "a run of our DFT code that needed more memory (192 atoms): 1,212 s on 32 vCPUs (AMD EPYC).", "rev-vdW-DF2 single point on a slab in our DFT code, with a search for lower electronic states (192 atoms): 1,584 s on 60 vCPUs (Intel Xeon).", "a search for a fragment's poses with the learned potential PET-MAD (153 atoms): 241 s on 16 vCPUs (AMD EPYC).", "a search for a step's saddles with the learned potential PET-MAD, 2 runs (153 to 195 atoms): 1,297 to 2,701 s each on 16 vCPUs (AMD EPYC).", "a search for a fragment's poses among spectators with the learned potential PET-MAD (195 atoms): 929 s on 16 vCPUs (Intel Xeon).", "rev-vdW-DF2 search for a saddle and its ends in our DFT code, with the learned potential PET-MAD choosing the steps (195 atoms): 3,679 s on 16 vCPUs (AMD EPYC).", "rev-vdW-DF2 single point on a slab in our DFT code, with a search for lower electronic states, 2 runs (192 to 195 atoms): 805 to 1,171 s each on 32 vCPUs (AMD EPYC).", "r²SCAN+rVV10 single point on a slab in our DFT code, with a search for lower electronic states, 2 runs (192 to 195 atoms): 1,039 to 1,203 s each on 16 vCPUs (AMD EPYC, Intel Xeon).", "optB88-vdW single point on a slab in our DFT code, with a search for lower electronic states, 2 runs (192 to 195 atoms): 357 to 382 s each on 16 vCPUs (AMD EPYC, Intel Xeon).", "RPBE single point on a slab in our DFT code, with a search for lower electronic states, 2 runs (192 to 195 atoms): 187 to 304 s each on 16 vCPUs (AMD EPYC).", "rev-vdW-DF2 single point on a slab in our DFT code, with a search for lower electronic states (192 atoms): 203 s on 16 vCPUs (AMD EPYC).", "rev-vdW-DF2 force constants of an adsorbate by finite differences in our DFT code (195 atoms): 2,864 s on 16 vCPUs (Intel Xeon)."]}